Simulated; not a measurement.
{"formula": "Pb2BiFeO6", "space_group": "C2/m", "property": "Bader charges", "method": {"name": "r²SCAN+U (U = 2.5 eV on Fe), with Bader's analysis of the density", "program": "our DFT code", "known_error": "In our tests on over 100 crystals, our DFT code's and VASP's mean charges of an element differed by 0.01 e in the median, and by about 0.3 e at most, in perchlorates, where our DFT code's match a calculation with all the electrons."}, "notes": ["A Bader charge is not an oxidation state: in a salt it's usually smaller, and in an alloy it also counts how the atoms share the space.", "Our own script averages the atoms' charges, and gives any maximum of the density on a bond between two like atoms of a non-metal or metalloid to those atoms.", "The values leave out spin–orbit coupling.", "The remaining notes are on the crystal's structure and ground state.", "In our tests on oxides, the gap in r²SCAN with a U missed measured ones by 0.5 eV on average, and was about as often too wide as too narrow.", "r²SCAN+U can choose the wrong magnetic order, or give one to a crystal that really has none."], "values": {"mean_charges_e": {"Pb": 1.42, "Bi": 2.55, "Fe": 1.96, "O": -1.22}, "mean_basin_volumes_Å3": {"Pb": 19.7, "Bi": 12.3, "Fe": 7.5, "O": 12.7}}, "structure": {"cell": {"a": 9.884, "b": 5.762, "c": 5.838, "beta": 125.58}, "sites": [["Pb", "4i", 0.248, 0, 0.7291], ["Bi", "2a", 0, 0, 0], ["Fe", "2d", 0, 0.5, 0.5], ["O", "4i", 0.2571, 0, 0.1906], ["O", "8j", 0.0436, 0.2543, 0.2998]], "relaxed_in": "r²SCAN+U (U = 2.5 eV on Fe)", "starting_structure": "a calculated one from the Alexandria database"}, "ground_state": {"method": "r²SCAN+U", "program": "our DFT code", "energy_above_hull_meV_per_atom": 90, "magnetic_order": "antiferromagnetic"}, "notes_on_the_results": {"notes": ["The remaining notes are on the crystal's structure and ground state.", "The crystal's relaxation began in space group P2_1/c with 20 atoms in the primitive cell, and ended within 0.03 Å of the higher symmetry of space group C2/m."]}, "run_times": {"this_property": ["Our DFT code, r²SCAN+U single point with Bader charges (20 atoms, 150 k-points, spin-polarised): 34 s on 16 vCPUs (AMD EPYC)."]}}